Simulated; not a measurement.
{"formula": "MgTi2Ir3", "space_group": "P4/mmm", "property": "Bader charges", "method": {"name": "r²SCAN, with Bader's analysis of the density", "program": "our DFT code", "known_error": "In our tests on over 100 crystals, our DFT code's and VASP's mean charges of an element differed by 0.01 e in the median, and by about 0.3 e at most, in perchlorates, where our DFT code's match a calculation with all the electrons."}, "notes": ["Sites are numbered by element in the order of the structure's list, and are given only where an element's atoms differ by 0.05 e or more.", "A Bader charge is not an oxidation state: in a salt it's usually smaller, and in an alloy it also counts how the atoms share the space.", "Our own script averages the atoms' charges, and gives any maximum of the density on a bond between two like atoms of a non-metal or metalloid to those atoms.", "Electrons between the atoms, as in an electride, count as an atom's unless the density has a maximum there.", "The values leave out spin–orbit coupling."], "values": {"mean_charges_e": {"Mg": 1.61, "Ti": 1.6, "Ir": -1.6}, "charges_of_unlike_sites_e": {"Ir1": -1.45, "Ir2": -1.68}, "mean_basin_volumes_Å3": {"Mg": 5.1, "Ti": 8.6, "Ir": 22.6}}, "structure": {"cell": {"a": 2.999, "c": 9.993}, "sites": [["Mg", "1a", 0, 0, 0], ["Ti", "2g", 0, 0, 0.3289], ["Ir", "1d", 0.5, 0.5, 0.5], ["Ir", "2h", 0.5, 0.5, 0.1793]], "relaxed_in": "r²SCAN", "starting_structure": "a calculated one from the Alexandria database"}, "ground_state": {"method": "r²SCAN", "program": "our DFT code", "energy_above_hull_meV_per_atom": 35, "magnetic_order": "none"}, "run_times": {"this_property": ["Our DFT code, r²SCAN single point with Bader charges (6 atoms, 972 k-points): 16 s on 4 vCPUs (AMD EPYC)."]}}